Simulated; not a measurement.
{"formula": "Y2N", "space_group": "P-3m1", "property": "Bader charges", "method": {"name": "r²SCAN+rVV10, with Bader's analysis of the density", "program": "our DFT code", "known_error": "In our tests on over 100 crystals, our DFT code's and VASP's mean charges of an element differed by 0.01 e in the median, and by about 0.3 e at most, in perchlorates, where our DFT code's match a calculation with all the electrons."}, "notes": ["A Bader charge is not an oxidation state: in a salt it's usually smaller, and in an alloy it also counts how the atoms share the space.", "Our own script averages the atoms' charges, and gives any maximum of the density on a bond between two like atoms of a non-metal or metalloid to those atoms.", "Electrons between the atoms, as in an electride, count as an atom's unless the density has a maximum there."], "caution": "The crystal's structure or ground state is in some doubt; see the notes after the results.", "values": {"mean_charges_e": {"Y": 1.13, "N": -2.07}, "mean_basin_volumes_Å3": {"Y": 22.0, "N": 16.5}, "electrons_outside_the_atoms_per_formula_unit": 0.19}, "structure": {"cell": {"a": 3.508, "c": 5.889}, "sites": [["Y", "2d", "1/3", "2/3", 0.2257], ["N", "1a", 0, 0, 0]], "relaxed_in": "r²SCAN+rVV10", "starting_structure": "a calculated one from the Alexandria database"}, "ground_state": {"method": "r²SCAN+rVV10", "program": "our DFT code", "energy_above_hull_meV_per_atom": 65, "magnetic_order": "antiferromagnetic"}, "notes_on_the_results": {"notes": ["The density has maxima away from the nuclei, whose 0.19 electrons per formula unit belong to no atom.", "The basins leave out 3% of the cell, where the density is under 0.001 electrons per bohr³ or belongs to no atom.", "The remaining notes are on the crystal's structure and ground state.", "Only some starts reach its moments, and DFT often gives such a metal moments that the real one lacks, so this one's may not be real."]}, "run_times": {"this_property": ["Our DFT code, r²SCAN+rVV10 single point with Bader charges (6 atoms, 960 k-points, spin-polarised): 18 s on 16 vCPUs (AMD EPYC)."]}}